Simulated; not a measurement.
{"formula": "Si3P4", "space_group": "P-43m", "property": "electric field gradients and quadrupole couplings", "method": {"name": "r²SCAN", "program": "dft", "known_error": "In our tests on 74 crystals, 83 quadrupole couplings of various elements lay typically 10% from the measured ones, and within 25% four times in five, though small ones can be far off."}, "notes": ["The gradients are for atoms at rest. Vzz is the tensor's principal value of largest size."], "values": {"sites": {"Si": {"Vzz_1e21_V_per_m2": -0.186, "asymmetry": 0.0}, "P": {"Vzz_1e21_V_per_m2": -5.98, "asymmetry": 0.0, "Vzz_axis": "along ⟨111⟩"}}}, "structure": {"cell": {"a": 5.083}, "sites": [["Si", "3c", 0, 0.5, 0.5], ["P", "4e", 0.2274, 0.2274, 0.2274]], "relaxed_in": "r²SCAN", "starting_structure": "a calculated one from the Alexandria database"}, "ground_state": {"method": "r²SCAN", "program": "dft", "energy_above_hull_meV_per_atom": 31, "magnetic_order": "none"}, "notes_on_the_results": {"notes": ["Among the atoms of P, Vzz lies along 4 different directions.", "By Löwdin's projections, P's p orbital along the axis of Vzz holds 1.42 electrons, and the two across it 1.11 each on average. These counts move charge from anions to cations, so they compare only between sites with like neighbours, and to about 0.03 electron. In our tests such counts followed large changes of a gradient, but not always those of about 10%.", "The remaining notes are on the crystal's structure and ground state.", "At its size, the gap in r²SCAN is typically 20 to 40% too narrow, by our tests, and can be under half the real one."]}, "run_times": {"this_property": ["r²SCAN single point with electric field gradients (7 atoms, 500 k-points): 4 s on 4 vCPUs (AMD EPYC).", "r²SCAN single point (7 atoms, 500 k-points): 5 s on 4 vCPUs (AMD EPYC).", "Together these used 36 vCPU-seconds."]}}